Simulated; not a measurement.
{"film": "CuAl2", "face": "θ-CuAl₂(101)", "precursor": "Cu(P(CH3)3)Cp", "co_reactants": ["AlH3(N(CH3)3)"], "abbreviations": {"CpH": "cyclopentadiene, C5H6", "Cp": "cyclopentadienyl, C5H5"}, "about": "A calculated cycle of thermal atomic layer deposition (ALD), in growth on one face of the film itself, so it says nothing of nucleation on another material. Its values are calculated, and use a measurement only where they say so. The precursor and the process may never have been tried, and volatility wasn't calculated. * marks an adsorbed species, (g) a gas and (s) a solid. Formulas show which atoms are joined, and no multiple bonds.", "caveat": "In rev-vdW-DF2's tests of this slab with Cl, CO and an adatom, a finer k-mesh than the energies' moved an energy of adsorption by up to 0.03 eV (2.5%), a wider cell (where the site was the same) by 0.01 eV (1.1%), and more held layers by 0.11 eV (10.4%), where the percentages are of those energies' mean size. By rev-vdW-DF2's static energies this ending would take up more Al even at the film's Al-poor limit, so a lone fragment here binds to a face that would probably be partly covered. The film is taken to be this form of the crystal, though it may grow in another, or be amorphous.", "series": ["Thermal ALD on θ-CuAl₂(101) with AlH3(N(CH3)3), in which the metal's precursor changes", "Thermal ALD on θ-CuAl₂(101) from Cu(P(CH3)3)Cp, in which the co-reactant changes", "Thermal ALD from Cu(P(CH3)3)Cp and AlH3(N(CH3)3), in which the film or its face changes"], "conditions": "Cu(P(CH3)3)Cp at 10 Pa for 2 s, then AlH3(N(CH3)3) at 100 Pa for 10 s, each followed by 5 s in vacuum.", "method": {"slab": "The slab was cut from the crystal at rev-vdW-DF2's lattice (a = 6.044, c = 4.870 Å), and is 6.3 Å thick, with its lowest 42% of atoms held and Al and Cu outermost. In rev-vdW-DF2 its surface energy is 20% above that of the lowest face that was tried, (001), at chemical potentials midway between those of the film's equilibria with its two neighbouring solids.", "dft": "Plane-wave PAW DFT in our DFT code. Each adsorbed fragment and each step was calculated alone on a slab about 11 to 14 Å wide. Learned potentials proposed poses and paths, and rev-vdW-DF2 gave the structures and the adsorbates' harmonic vibrations. r²SCAN+rVV10, optB88-vdW and RPBE are single points on those. optB88-vdW is close kin to rev-vdW-DF2, so their agreement shows little. RPBE has no dispersion, and can leave a molecule unbound on those structures, which acts as a false barrier to its landing, so its kinetics means little for bulky precursors.", "network": "The steps were listed by rule: the loss of each ligand, the scissions of small fragments, chosen transfers of H and of ligands, and the ways to volatile products. A step outside that list may be faster. A metal complex or silane that any of our cycles doses is taken only in the pose in which it lands, even where a step makes it on the face. Some have a form that is lower by 0.2 to about 2 eV, so such a step can be far too slow. A larger ligand breaks down only by the one or two routes that a rough search with the learned potential PET-MAD found easiest, and takes H in one order. That choice matters: for one Ru precursor, adding other cycles' carbon fragments cut the growth 7 to 600 times, and the precursor's own deposition thousands of times. The co-reactant by itself runs on all this cycle's steps, which depend on the precursor's ligands, so its own deposit, and whether growth counts as self-limited, can differ greatly between cycles on one face.", "rates": "Harmonic transition-state theory, on the adsorbates' own modes less a saddle's lowest, with those under 50 cm⁻¹ raised to that, and ideal gases with their full entropy. There's no tunnelling, and equivalent paths count once. Diffusion and a molecule's landing in its adsorbed state are assumed to have no barrier. An atom joins or leaves a solid, with no barrier, as a bare adatom. On a flat face a lone one usually lies well above the solid, so the last ligand may leave more easily at a real step or island. A metal atom can also do so with one of the face's O, as at a kink, and in a further run with one halogen. Either can give etching, which may or may not be real. Where DFT's layers of a compound film's own elements, or of Al or Zn, gather into islands, atoms also pass straight between those and the solids, which can speed etching as well as growth, though a step's values are a lone adatom's. Other atoms first have to leave theirs.", "simulation": "Our own mean-field rate equations, with 15 sites a nm² and nothing fitted to measurements, ran from the clean face for up to 100 cycles. Residues can go on building up for thousands, so even a growth that isn't marked as still changing may later fall, or stop. By-products never return, one with a metal, Si or B but no C or H leaves no faster than its vapour pressure in that functional allows (where it isn't also a reactant, and the calculated solids and 100 Pa of O2 can make it up; RPBE's is often many powers of ten above the others', and can give false etching), and the face keeps its structure. In a cycle, residues stay on top and block the face, and a solid that their chemical potentials favour is only noted. The precursor was also run by itself, on the steps that all its cycles on this face share, and once more with its metal's carbides, nitrides, oxides and phosphides free to grow and one atomic layer of the film within reach. Any carbon of its own can also become graphite, with no barrier, in a third such run, and in no other. In those three its own O, and its N except on a nitride, are crowded as its other fragments are. No other solid has a surface of its own, so the model can miss the growth of an oxide that ends a real window. The cycles ended sooner only where they repeated exactly, or were very slow to integrate. Any others are marked as still changing if their deposit varied by over 5% plus 0.005 atoms a nm² in the last 30, unless they swing. A swing's mean can depend on the time steps. The metal and each calculated compound of the film's two elements can grow, with no barrier to nucleation or to mixing, though a bare metal atom reaches a compound only through its pure solid, and one atomic layer of the earlier film can react in each cycle, or in the whole of a reactant's run by itself. Many windows rest on that depth. Bare foreign adatoms that are under 1e-20 a site name no solid, unless the face also holds islands of them, or bare carbon chains.", "crowding": "A fragment's binding weakens as in DFT's layers of it, or of one with the same two or more atoms other than H, and steeply beyond the densest, which a small cell can make too sharp for a large ligand. Any other, and NH3, is raised by the layer's spreading pressure times its van der Waals footprint, and if it's volatile by at most its binding. Any attraction in DFT's layers is left out, unless single atoms gather into islands. A gas with a calculated vapour pressure counts as volatile above 1e-4 Pa, a sharp switch that can itself start or stop the growth. Only this cycle's own layers lend their curves, so another cycle on this face may crowd the same fragment differently. A molecule that may lie on top of the layer takes almost no room, so one that evaporates slowly can pile up past a layer. A metal complex's saddle is raised as its reactants are, and any other by the mean of its two sides. There are no hydrogen bonds between unlike species, so NH3 and H2O are hindered too much. In 5678 of our rev-vdW-DF2 calculations of a fragment or a saddle in a layer of another, made after this rule was chosen, the mean rise was 0.52 eV, and 0.80 eV by this rule, whose mean error was 0.50 eV (77% of the rises' mean size). 40% of those layers were of O, CO, Cl or F, and 75% on pure metals. A full layer can jam, since a step's products need their whole size in it, which can give a false lack of growth. Growth can be very sensitive to those sizes: making one residue 7% smaller cut one cycle's a hundredfold, and giving fragments that differ only in H their own sizes, in place of one, moved some onsets by over 200 K, in several functionals alike. The model also assumes that H crowds only H, that bare metal atoms crowd only each other, that a co-reactant's own O, N, halogen, Si, B, Al or Zn species crowd only each other (but for O beside a halide or oxide precursor), and that all the rest crowd each other. In DFT's layers those groups do crowd each other. The assumption stands in for a real layer's defects and for reactions on top of it, so the groups' amounts can add up to more than a real face holds. One further run has a single group. Where a layer was calculated in two cells, and its lone fragment binds more strongly in the wider one than in the narrower, that gain is left out, as is any smaller repulsion. Once off its Al, the alane's amine is crowded with the precursor's residues, on its own layer's curve, but is raised by at most its binding."}, "checks_against_measurements": ["This model missed our pass mark against published processes (70% of each outcome right, and temperatures within 50 K, better than guessing their median and 75% in order). So did an earlier version, whose cases guided its changes. It ran at its own doses, on flat faces, and is fitted to no case, but wasn't built blind to any. Growth counted, self-limited or not, at any temperature that the paper tried, unless one foreign solid stayed favoured. The figures are rev-vdW-DF2's. Its new cases are too few for a pass. Of 6 processes that grew the metal, it grew it in 3, but all of those are just old cases with one more dose. In 6 that grew an oxide or a nitride, it grew no metal, but nothing else either. For 7 precursors, its temperatures of decomposition were a mean 219 K from the published ones (42% of the absolute temperature; +162 K with its sign), or 120 K (23%; +40 K) if their carbon can become graphite, against 85 K for guessing their median. Many of the published ones are only upper bounds, and one is disputed. On the old cases, which are no test of the changes, it grew the metal in 19 of the 24 that did (RPBE in 4, and rev-vdW-DF2 in 2 if every adsorbate crowds every other), and wrongly in 3 of the 11 that didn't. It was off by 78 K (16%; +58 K) in 18 lowest reported temperatures of growth, against 47 K for guessing, and by 267 K (50%; +255 K) in 8 of decomposition, or 126 K (24%; +37 K) with graphite, against 86 K. Temperatures outside 50 to 650 °C count as those ends, and without graphite 9 of the 15 precursors didn't decompose below 650 °C. Most of the processes that grew the metal burn the ligands of Ru, Rh or Ir, and none confirms the model's growth from a chloride, or of a silicide or an aluminide.", "The model also missed our pass mark on published processes for Co, Cu, Ni, Pt, W and four nitrides, with no silicide or aluminide among them. They were listed beforehand, but the model was then changed after runs on closely related cycles, and a few weren't calculated. In rev-vdW-DF2 it grew the metal in 13 of 15 that did (7 if every adsorbate crowds every other, and 4 in RPBE), though two of those were only a Cu precursor's own decomposition. The count stayed at 13 until more of nitrogen's steps were added, which made it 14, but that came after these results had been seen, so the gain is no test. It grew the metal in just 2 of 12 more that had been set aside as poorer tests. It grew a conducting nitride in 2 of 10 that did, and only from 450 °C. Of 28 that gave an oxide, another nitride or nothing, it wrongly grew the conductor in 11 (4 with that crowding), and nothing in 14. With O₂ or O₃ as the only co-reactant, all 12 processes of Co, Cu, Ni and W really gave oxides, but it gave the metal in 7. It was off by a mean 122 K (23% of the absolute temperature; +89 K with its sign) in 11 lowest reported temperatures of growth, most of all on the nitrides, against 79 K for guessing their median. In 11 temperatures of decomposition, many only bounds and none on Cu or Ni, it was off by 264 K (51%; +264 K), or 135 K (26%; +84 K) with graphite, against 66 K. Those figures count as 650 °C the 2 that didn't grow below that, and the 7 that didn't decompose (1 with graphite).", "Against the tabulated enthalpies of 26 whole reactions of 12 precursors (halides, carbonyls and RuO₄), for each molecule of precursor, the mean absolute error was 1.57 eV (47% of the mean size) in rev-vdW-DF2, 1.59 (47%) in r²SCAN+rVV10, 1.94 (57%) in optB88-vdW and 1.76 (52%) in RPBE. Every one was too far uphill in every method, so the methods' spread doesn't show this error. VASP repeated three of them in all but RPBE, and was a further 0.05 to 0.36 eV uphill (2% to 13% of the error). In rev-vdW-DF2, 93 differences between them of over 0.3 eV (5.1 on average) were 15% off, and 95% had the right sign. So rev-vdW-DF2 missed our pass mark (0.5 eV and 15%). For 3 that burn two precursors' ligands, the mean absolute error was 5.53 eV (8.9% of the mean size) in rev-vdW-DF2, 4.46 (7.1%) in r²SCAN+rVV10, 5.67 (9.1%) in optB88-vdW and 4.88 (7.8%) in RPBE. So rev-vdW-DF2 missed our pass mark (the same).", "Against 15 barriers of small molecules on Ru, Rh, Ir and NiAl, derived from measurements (three are those of functionals that match molecular beams, one of them RPBE), the mean absolute error was 0.41 eV (46% of the mean size) in rev-vdW-DF2, 0.50 (55%) in r²SCAN+rVV10, 0.35 (39%) in optB88-vdW and 0.16 (18%) in RPBE. On average rev-vdW-DF2 put the 7 from the gas 0.56 eV (77%) too low, the 5 splittings on the surface 0.29 eV (31%) too low and the 3 recombinations 0.28 eV (22%) too high. In rev-vdW-DF2, 29 differences between them of over 0.2 eV (0.87 on average) were 58% off, and 86% had the right sign. So rev-vdW-DF2 missed our pass mark (0.2 eV and 25%, with differences under 50% off and 85% right in sign). RPBE met it. Trends between faces are barely tested. No measured case had a halogen, a precursor or a large ligand, or was on Mo or a silicide.", "Against 9 binding energies of H, O and small molecules on Ru, Rh and Ir, derived from measurements, the mean absolute error was 0.33 eV (29% of the mean size) in rev-vdW-DF2, 0.49 (43%) in r²SCAN+rVV10, 0.33 (29%) in optB88-vdW and 0.29 (25%) in RPBE. In rev-vdW-DF2, all of them were too strong. RPBE's error is mostly that of NH₃ and two alkanes, which it binds too weakly or not at all. In rev-vdW-DF2, 7 differences between them of over 0.2 eV (0.61 on average) were 25% off, and 100% had the right sign. So rev-vdW-DF2 missed our pass mark (0.2 eV and 25%, with differences under 50% off and 85% right in sign). Trends between faces are barely tested. No measured case had a halogen, a precursor or a large ligand, or was on Mo or a compound."], "this_network": {"fragments": 91, "steps": {"with a saddle": 124, "with no saddle on their lowest proposed path": 2, "with an estimated top": 1}, "layers": 18}, "how_steps_are_given": "Each functional's list is the reaction energy and the barrier (electronic, in eV), and log10 of the rate constant per second at 200, 300 and 400 °C. All are for the bare face, and count from reactants that lie apart, so crowding changes them. A rate is the constant times each reactant's coverage, and a landing's is for one site at its dose's pressure. The bonds and the prefactor are rev-vdW-DF2's, and the prefactor goes with the electronic barrier at 300 °C. The lists of fastest steps rank only scissions, chosen transfers and desorption, and not additions or most other reverse steps, which may be faster.", "cycle": {"simulation": "rev-vdW-DF2's at 50 °C", "outcome": "unlimited growth, off the film's composition; a dose converts or removes nearly all of the main solid within reach, so the amounts may depend on that assumed depth; the co-reactant by itself, from the clean face, goes on depositing its own metal", "its last cycle's balance for each Cu atom, to two figures, without traces but with side reactions, which an endless supply of gas can make huge": "Cu(P(CH3)3)Cp(g) + 12 AlH3(N(CH3)3)(g) → CuAl2(s) + 8.8 Al(s) + 0.22 AlH2Cp(g) + 0.46 AlCp(g) + 0.28 CpH(g) + 12 N(CH3)3(g) + P(CH3)3(g) + 17 H2(g)", "route": "One closed route along that cycle's net flows, for one unit of CuAl2. Others run beside it, so its net reaction needn't be the balance.", "net": {"reaction": "Cu(P(CH3)3)Cp(g) + 3 AlH3(N(CH3)3)(g) → CuAl2(s) + AlCp(g) + 3 N(CH3)3(g) + P(CH3)3(g) + 9/2 H2(g)", "electronic energy, and free energy at 200, 300 and 400 °C with each gas at 1 bar, in eV": {"rev-vdW-DF2": [-0.07, -3.48, -4.13, -4.79], "r²SCAN+rVV10": [0.29, -3.12, -3.77, -4.43], "optB88-vdW": [0.4, -3.0, -3.66, -4.31], "RPBE": [-0.73, -4.14, -4.79, -5.45]}, "agreement": "The functionals agree on the sign at 300 °C, where they differ by up to 1.13 eV, or 28% of its mean size.", "by_other_methods": {"about": "Enthalpy at 298 K, partly from measurement. The gases and the solid's free atoms are in each method, in Gaussians, with rev-vdW-DF2's vibrations. The atoms condense by their elements' measured enthalpies of sublimation (CRC Handbook, 2000), and a compound forms from its elements in rev-vdW-DF2. It has no spin–orbit coupling, whose lowering of a heavy atom would put deposition further downhill. No rate or simulation uses it. Against the tabulated enthalpies of 12 reductions of gaseous halides and oxides by H₂, the mean absolute error was 0.46 eV (20% of the mean size) in ωB97M-V, 0.55 (23%) in ωB97M(2) and 0.35 (15%) in CCSD(T). So ωB97M-V missed our pass mark (0.5 eV and 15%). On the 26 reactions by which the slabs' methods were checked, the mean absolute error was 0.72 eV (21% of the mean size) in ωB97M-V, 0.85 (25%) in ωB97M(2) and 0.32 (9.4%) in CCSD(T). On the 3 that burn ligands, the mean absolute error was 1.68 eV (2.7% of the mean size) in ωB97M-V, 1.68 (2.7%) in ωB97M(2) and 0.32 (2.1%) in CCSD(T) (on the 1 that gave a value). No scored case had Rh or Ir.", "enthalpy_at_25_°C_eV": {"CCSD(T)": 0.83, "ωB97M-V": 0.35, "ωB97M(2)": 0.88}}}, "doses": [{"dose": "Cu(P(CH3)3)Cp", "sum": "4/5 CuAl2(s) + Cu(P(CH3)3)Cp(g) → 3/5 Cu3Al(s) + AlCp(g) + P(CH3)3(g)", "steps": [{"step": "Cu(P(CH3)3)Cp(g) → Cu(P(CH3)3)(Cp)*", "rev-vdW-DF2": [-1.72, 0.0, 3.8, 3.7, 3.7], "r²SCAN+rVV10": [-1.92, 0.0, 3.8, 3.7, 3.7], "optB88-vdW": [-1.87, 0.0, 3.8, 3.7, 3.7], "RPBE": [-0.32, 0.0, 1.7, 1.3, 1.1]}, {"step": "Cu(P(CH3)3)(Cp)* → Cu(P(CH3)3)* + (Cp)*", "rev-vdW-DF2": [-0.94, 0.06, 11.7, 11.8, 11.9], "r²SCAN+rVV10": [-1.16, 0.03, 12.0, 12.1, 12.2], "optB88-vdW": [-0.83, 0.06, 11.7, 11.8, 11.9], "RPBE": [-0.85, 0.1, 11.3, 11.5, 11.6], "bonds_at_the_saddle": "Cu–C 2.54 Å", "log10_prefactor": 12.4}, {"step": "Cu(P(CH3)3)* → Cu* + P(CH3)3*", "rev-vdW-DF2": [0.28, 0.69, 5.2, 6.5, 7.3], "r²SCAN+rVV10": [0.28, 4.6, 6.0, 7.0], "optB88-vdW": [0.3, 0.7, 5.1, 6.4, 7.3], "RPBE": [0.29, 0.77, 4.3, 5.7, 6.7], "bonds_at_the_saddle": "Cu–P 2.63 Å", "log10_prefactor": 12.5}, {"step": "P(CH3)3* → P(CH3)3(g)", "rev-vdW-DF2": [1.22, 1.22, 4.3, 6.4, 7.8], "r²SCAN+rVV10": [1.46, 1.46, 1.7, 4.3, 6.0], "optB88-vdW": [1.22, 1.22, 4.4, 6.4, 7.8], "RPBE": [0.47, 0.47, 12.4, 13.0, 13.1], "log10_prefactor": 17.1}, {"step": "Cu* → Cu(s)", "reaction_energy_eV": {"rev-vdW-DF2": 0.0, "r²SCAN+rVV10": 0.02, "optB88-vdW": -0.02, "RPBE": 0.13}}, {"step": "CuAl2(s) → CuAl(s) + Al*", "times": "4/5", "reaction_energy_eV": {"rev-vdW-DF2": 0.08, "r²SCAN+rVV10": -0.05, "optB88-vdW": 0.08, "RPBE": 0.08}}, {"step": "3/2 CuAl(s) → 1/2 Cu3Al(s) + Al*", "times": "4/5", "reaction_energy_eV": {"rev-vdW-DF2": 0.31, "r²SCAN+rVV10": 0.26, "optB88-vdW": 0.34, "RPBE": 0.3}}, {"step": "Al* + (Cp)* → Al(Cp)*", "rev-vdW-DF2": [-0.13, 0.36, 8.8, 9.5, 10.0], "r²SCAN+rVV10": [0.03, 0.57, 6.6, 7.7, 8.4], "optB88-vdW": [-0.15, 0.35, 9.0, 9.6, 10.1], "RPBE": [-0.52, 0.17, 10.9, 11.2, 11.4], "bonds_at_the_saddle": "Al–C 2.43 Å", "log10_prefactor": 12.7}, {"step": "Al(Cp)* → AlCp(g)", "rev-vdW-DF2": [1.64, 1.64, -0.8, 2.1, 4.0], "r²SCAN+rVV10": [2.0, 2.0, -4.6, -1.1, 1.3], "optB88-vdW": [1.56, 1.56, 0.0, 2.7, 4.6], "RPBE": [1.12, 1.12, 4.7, 6.6, 7.9], "log10_prefactor": 16.5}, {"step": "2/3 Cu(s) + Al* → 1/3 Cu2Al3(s)", "times": "3/2", "reaction_energy_eV": {"rev-vdW-DF2": -0.3, "r²SCAN+rVV10": -0.27, "optB88-vdW": -0.33, "RPBE": -0.3}}, {"step": "Cu2Al3(s) → 2 CuAl(s) + Al*", "times": "1/5", "reaction_energy_eV": {"rev-vdW-DF2": -0.03, "r²SCAN+rVV10": -0.05, "optB88-vdW": 0.03, "RPBE": -0.03}}, {"step": "3/7 Cu2Al3(s) → 2/7 Cu3Al(s) + Al*", "times": "7/10", "reaction_energy_eV": {"rev-vdW-DF2": 0.16, "r²SCAN+rVV10": 0.12, "optB88-vdW": 0.2, "RPBE": 0.16}}]}, {"dose": "AlH3(N(CH3)3)", "sum": "3/5 Cu3Al(s) + 3 AlH3(N(CH3)3)(g) → 9/5 CuAl2(s) + 3 N(CH3)3(g) + 9/2 H2(g)", "steps": [{"step": "AlH3(N(CH3)3)(g) → AlH3(N(CH3)3)*", "times": "3", "rev-vdW-DF2": [-1.18, 0.0, 4.9, 4.9, 4.9], "r²SCAN+rVV10": [-1.4, 0.0, 4.9, 4.9, 4.9], "optB88-vdW": [-1.16, 0.0, 4.9, 4.9, 4.9], "RPBE": [-0.29, 0.0, 3.1, 2.7, 2.5]}, {"step": "AlH3(N(CH3)3)* → AlH3* + N(CH3)3*", "times": "3", "rev-vdW-DF2": [-0.05, 0.65, 7.0, 8.2, 9.0], "r²SCAN+rVV10": [-0.08, 0.8, 5.4, 6.9, 7.9], "optB88-vdW": [-0.05, 0.62, 7.3, 8.4, 9.2], "RPBE": [-0.02, 0.51, 8.5, 9.4, 10.0], "bonds_at_the_saddle": "Al–N 3.19 Å", "log10_prefactor": 13.9}, {"step": "N(CH3)3* → N(CH3)3(g)", "times": "3", "rev-vdW-DF2": [1.04, 1.04, 6.4, 8.1, 9.3], "r²SCAN+rVV10": [1.25, 1.25, 4.3, 6.3, 7.8], "optB88-vdW": [1.1, 1.1, 5.8, 7.6, 8.9], "RPBE": [0.23, 0.23, 13.0, 13.1, 13.1], "log10_prefactor": 17.3}, {"step": "AlH3* → AlH2* + H*", "times": "3", "rev-vdW-DF2": [-0.09, 0.2, 11.0, 11.4, 11.6], "r²SCAN+rVV10": [-0.24, 0.14, 11.8, 12.0, 12.1], "optB88-vdW": [-0.04, 0.25, 10.6, 11.0, 11.3], "RPBE": [-0.12, 0.23, 10.8, 11.2, 11.4], "bonds_at_the_saddle": "Al–H 2.49 Å", "log10_prefactor": 13.2}, {"step": "AlH2* → AlH* + H*", "times": "3", "rev-vdW-DF2": [-0.13, 0.32, 10.1, 10.7, 11.1], "r²SCAN+rVV10": [-0.33, 0.19, 11.5, 11.8, 12.0], "optB88-vdW": [-0.04, 0.4, 9.3, 10.0, 10.4], "RPBE": [-0.23, 0.25, 10.9, 11.3, 11.6], "bonds_at_the_saddle": "Al–H 2.24 Å", "log10_prefactor": 13.5}, {"step": "AlH* → Al* + H*", "times": "3", "rev-vdW-DF2": [-0.29, 0.28, 10.0, 10.5, 10.8], "r²SCAN+rVV10": [-0.44, 0.32, 9.6, 10.1, 10.5], "optB88-vdW": [-0.25, 0.29, 9.9, 10.4, 10.7], "RPBE": [-0.23, 0.38, 8.9, 9.6, 10.0], "bonds_at_the_saddle": "Al–H 2.01 Å", "log10_prefactor": 12.9}, {"step": "1/5 Cu3Al(s) + Al* → 3/5 CuAl2(s)", "times": "3", "reaction_energy_eV": {"rev-vdW-DF2": -0.17, "r²SCAN+rVV10": -0.07, "optB88-vdW": -0.18, "RPBE": -0.17}}, {"step": "2 H* → H2*", "times": "9/2", "rev-vdW-DF2": [0.45, 1.13, 3.9, 5.4], "r²SCAN+rVV10": [0.78, 1.2, 1.1, 3.3, 4.8], "optB88-vdW": [0.41, 1.2, 1.1, 3.3, 4.9], "RPBE": [0.34, 1.17, 1.5, 3.6, 5.1], "bonds_at_the_saddle": "H–H 1.23 Å", "log10_prefactor": 13.9}, {"step": "H2* → H2(g)", "times": "9/2", "rev-vdW-DF2": [0.04, 0.04, 11.5, 11.4, 11.4], "r²SCAN+rVV10": [0.04, 0.04, 11.6, 11.5, 11.4], "optB88-vdW": [0.06, 0.06, 11.4, 11.3, 11.3], "RPBE": [-0.01, 0.0, 12.1, 11.9, 11.7], "log10_prefactor": 11.8}]}]}, "competing_reactions": {"fastest_steps_of_each_reactant_and_ligand": {"Cu(P(CH3)3)(Cp)*": [{"step": "Cu(P(CH3)3)(Cp)* → Cu(P(CH3)3)* + (Cp)*", "values": "as above"}, {"step": "Cu(P(CH3)3)(Cp)* → Cu(Cp)* + P(CH3)3*", "rev-vdW-DF2": [-0.75, 0.57, 7.0, 8.0, 8.7], "r²SCAN+rVV10": [-1.02, 0.66, 6.0, 7.2, 8.0], "optB88-vdW": [-0.61, 0.57, 7.0, 8.0, 8.8], "RPBE": [-0.57, 0.56, 7.0, 8.1, 8.8], "bonds_at_the_saddle": "Cu–P 2.92 Å", "log10_prefactor": 13.0}, {"step": "Cu(P(CH3)3)(Cp)* + H* → Cu(P(CH3)3)* + CpH*", "note": "Its top isn't a converged saddle, but is held where a learned potential's was.", "rev-vdW-DF2": [-0.58, 5.0, 6.4, 7.3], "r²SCAN+rVV10": [-0.69, 0.81, 4.4, 5.8, 6.9], "optB88-vdW": [-0.46, 0.73, 5.1, 6.5, 7.4], "RPBE": [-0.42, 0.69, 5.6, 6.9, 7.8], "log10_prefactor": 12.9}, {"step": "Cu(P(CH3)3)(Cp)* → Cu(P(CH3)3)Cp(g)", "rev-vdW-DF2": [1.72, 1.72, 0.1, 3.1, 5.2], "r²SCAN+rVV10": [1.92, 1.92, -2.0, 1.4, 3.8], "optB88-vdW": [1.87, 1.87, -1.5, 4.1], "RPBE": [0.32, 0.32, 13.0, 13.1, 13.1], "log10_prefactor": 18.3}], "AlH3(N(CH3)3)*": [{"step": "AlH3(N(CH3)3)* → AlH2(N(CH3)3)* + H*", "rev-vdW-DF2": [-0.29, 0.22, 11.0, 11.4, 11.6], "r²SCAN+rVV10": [-0.42, 0.15, 11.8, 12.0, 12.1], "optB88-vdW": [-0.21, 0.27, 10.5, 10.9, 11.2], "RPBE": [-0.44, 0.21, 11.1, 11.4, 11.7], "bonds_at_the_saddle": "Al–H 2.06 Å", "log10_prefactor": 13.3}, {"step": "AlH3(N(CH3)3)* → AlH3* + N(CH3)3*", "values": "as above"}, {"step": "AlH3(N(CH3)3)* → AlH3(N(CH3)3)(g)", "rev-vdW-DF2": [1.18, 1.18, 5.3, 7.4, 8.8], "r²SCAN+rVV10": [1.4, 1.4, 3.0, 5.5, 7.2], "optB88-vdW": [1.16, 1.16, 5.6, 7.6, 9.0], "RPBE": [0.29, 0.29, 13.0, 13.1, 13.1], "log10_prefactor": 17.8}], "P(CH3)3*": [{"step": "P(CH3)3* → P(CH3)3(g)", "values": "as above"}, {"step": "P(CH3)3* → P(CH3)2* + CH3*", "rev-vdW-DF2": [-0.06, -6.0, -2.7, -0.4], "r²SCAN+rVV10": [-0.16, 1.9, -7.0, -3.6, -1.1], "optB88-vdW": [-0.1, 1.81, -6.0, -2.7, -0.4], "RPBE": [-0.01, 2.01, -8.1, -4.5, -1.9], "bonds_at_the_saddle": "P–C 2.46 Å", "log10_prefactor": 13.2}], "(Cp)*": [{"step": "(Cp)* → cyclo[CCHCHCHCH]* + H*", "rev-vdW-DF2": [0.3, 1.46, -0.9, 1.5, 3.3], "r²SCAN+rVV10": [0.29, 1.49, -1.3, 1.2, 3.0], "optB88-vdW": [0.26, 1.5, -1.4, 1.2, 3.0], "RPBE": [0.31, 1.38, -0.1, 2.2, 3.8], "bonds_at_the_saddle": "C–H 1.80 Å", "log10_prefactor": 14.4}], "N(CH3)3*": [{"step": "N(CH3)3* → N(CH3)3(g)", "values": "as above"}, {"step": "N(CH3)3* → CH3N(CH2)CH3* + H*", "rev-vdW-DF2": [0.36, 1.56, -2.4, 0.2, 2.1], "r²SCAN+rVV10": [0.23, 1.48, -1.5, 0.9, 2.7], "optB88-vdW": [0.37, 1.65, -3.4, -0.6, 1.4], "RPBE": [0.53, 1.73, -4.2, -1.2, 0.8], "bonds_at_the_saddle": "C–H 1.67 Å", "log10_prefactor": 13.9}]}, "the_precursor_alone": {"about": "One dose and purge of the precursor on the clean face at 400 °C, in rev-vdW-DF2's simulation.", "gases_given_off_less_taken_up_per_nm2": {"Cu(P(CH3)3)Cp(g)": -23, "P(CH3)3(g)": 23, "AlCp(g)": 10, "CpH(g)": 8.5, "H2(g)": 0.024}, "left_on_each_nm2": {"Cu*": 6.5, "cyclo[CCCHCHCH]*": 4.2, "C*": 0.089}, "one_of_its_routes": "Cu(P(CH3)3)Cp(g) → Cu(s) + 2/3 CpH(g) + P(CH3)3(g) + 1/3 cyclo[CCCHCHCH]*", "steps": [{"step": "Cu(P(CH3)3)Cp(g) → Cu(P(CH3)3)(Cp)*", "values": "as above"}, {"step": "Cu(P(CH3)3)(Cp)* → Cu(P(CH3)3)* + (Cp)*", "values": "as above"}, {"step": "Cu(P(CH3)3)* → Cu* + P(CH3)3*", "values": "as above"}, {"step": "(Cp)* → cyclo[CCHCHCHCH]* + H*", "times": "1/3", "values": "as above"}, {"step": "cyclo[CCHCHCHCH]* → cyclo[CCCHCHCH]* + H*", "times": "1/3", "rev-vdW-DF2": [0.25, 1.39, 0.0, 2.3, 4.0], "r²SCAN+rVV10": [0.05, 1.38, 0.2, 2.4, 4.0], "optB88-vdW": [0.28, 1.4, -0.1, 2.2, 3.8], "RPBE": [0.34, 1.38, 0.1, 2.4, 4.0], "bonds_at_the_saddle": "C–H 1.67 Å", "log10_prefactor": 14.6}, {"step": "(Cp)* + H* → CpH*", "times": "2/3", "rev-vdW-DF2": [0.37, 0.92, 3.8, 5.4, 6.6], "r²SCAN+rVV10": [0.47, 1.13, 1.6, 3.6, 5.1], "optB88-vdW": [0.37, 0.94, 3.6, 5.3, 6.5], "RPBE": [0.43, 0.79, 5.2, 6.7, 7.7], "bonds_at_the_saddle": "C–H 1.49 Å", "log10_prefactor": 13.6}, {"step": "CpH* → CpH(g)", "times": "2/3", "rev-vdW-DF2": [0.69, 0.69, 11.2, 12.3, 13.1], "r²SCAN+rVV10": [0.94, 0.94, 8.5, 10.1, 11.2], "optB88-vdW": [0.69, 0.69, 11.2, 12.3, 13.1], "RPBE": [-0.35, 0.0, 13.0, 13.1, 13.1], "log10_prefactor": 18.4}, {"step": "P(CH3)3* → P(CH3)3(g)", "values": "as above"}, {"step": "Cu* → Cu(s)", "values": "as above"}]}, "by_thermodynamics": {"about": "Each reactant's most favourable overall reaction by itself or with the film, whatever its rate, among the calculated solids and this network's gases, by rev-vdW-DF2's free energy at 300 °C.", "Cu(P(CH3)3)Cp": {"reaction": "38/3 CuAl2(s) + Cu(P(CH3)3)Cp(g) → 8/3 Al4C3(s) + 41/3 CuAl(s) + AlP(s) + 7 H2(g)", "electronic energy, and free energy at 200, 300 and 400 °C with each gas at 1 bar, in eV": {"rev-vdW-DF2": [-4.44, -8.19, -8.65, -9.12], "r²SCAN+rVV10": [-5.61, -9.37, -9.83, -10.3], "optB88-vdW": [-6.18, -9.93, -10.39, -10.86], "RPBE": [-0.82, -4.57, -5.03, -5.5]}, "agreement": "The functionals agree on the sign at 300 °C, where they differ by up to 5.36 eV, or 63% of its mean size."}, "AlH3(N(CH3)3)": {"reaction": "4 CuAl2(s) + AlH3(N(CH3)3)(g) → Al4C3(s) + 4 CuAl(s) + AlN(s) + 6 H2(g)", "electronic energy, and free energy at 200, 300 and 400 °C with each gas at 1 bar, in eV": {"rev-vdW-DF2": [-2.93, -6.32, -6.81, -7.31], "r²SCAN+rVV10": [-3.4, -6.79, -7.28, -7.78], "optB88-vdW": [-3.58, -6.97, -7.46, -7.96], "RPBE": [-1.53, -4.92, -5.4, -5.91]}, "agreement": "The functionals agree on the sign at 300 °C, where they differ by up to 2.06 eV, or 31% of its mean size."}}, "decomposition_in_the_gas": {"method": "Single points in Gaussian bases in our DFT code, on PBE0-D3(BJ) structures, for the single steps that a search with the learned potential OrbMol-v2 found likeliest. Saddles have transition-state theory's rates, and bonds that break without one a ceiling, from rejoining at every collision. The rates are for 10 Pa of the vapour in 100 Pa of N2, and are forward ones alone, so less is lost where the products rejoin. Surfaces, chains and routes of several steps aren't counted, and can be far faster. Against 5 measured rates of silanes' and aluminium alkyls' eliminations at high pressure, the rates were off by a mean factor of 18.1 in ωB97M-V, 19.8 in PBE0-D3(BJ) and 86.0 in r²SCAN-D4. As free-energy barriers, in ωB97M-V, 8 differences between them of over 0.2 eV (0.68 on average) were 29% off, and 100% had the right sign. So ωB97M-V missed our pass mark (tenfold, with differences under 50% off and 85% right in sign). No transition metal's rate was checked, nor the slowing at low pressure. These rates aren't in the simulation.", "Cu(P(CH3)3)Cp": {"fastest_at_400_°C": "Cu(P(CH3)3)Cp → CuCp + P(CH3)3", "doubts": ["Some of these results are doubtful; see the notes after them."], "log10 of a ceiling on the calculated channels' forward rate per second at 200, 300 and 400 °C": {"ωB97M-V": [-5.2, -1.2, 1.6], "PBE0-D3(BJ)": [-7.0, -2.7, 0.3], "r²SCAN-D4": [-10.7, -5.7, -2.3], "ωB97M(2)": [-9.4, -4.7, -1.4], "CCSD(T)": [-8.1, -3.6, -0.4]}, "notes_on_the_results": {"doubts": ["ωB97M-V's energy of Cu(P(CH3)3)Cp → CuCp + P(CH3)3 is 26 kJ/mol below CCSD(T)'s 240 (both electronic), so the main value is unsure."]}}, "AlH3(N(CH3)3)": {"fastest_at_400_°C": "AlH3(N(CH3)3) → AlH3 + N(CH3)3", "log10 of a ceiling on the calculated channels' forward rate per second at 200, 300 and 400 °C": {"ωB97M-V": [2.3, 4.2, 5.3], "PBE0-D3(BJ)": [2.3, 4.2, 5.3], "r²SCAN-D4": [2.0, 4.1, 5.2], "ωB97M(2)": [2.2, 4.2, 5.3], "CCSD(T)": [2.1, 4.1, 5.3]}}}}, "simulated_growth": {"about": "Simulated every 25 °C. Growth is the metal's atoms a nm² in the last cycle, and counts from 0.15. It's unlimited, as in chemical vapour deposition, if it's over 30 or if a dose of the precursor by itself still deposits over a quarter as much after 200 to 1,900 s of it, on the shared steps, which lack any traps or routes that this cycle's add. That deposit may then still be changing, by tenfold or more. What one reactant deposits otherwise is named at about that share, and etching is a net loss of the metal. Such rates assume an endless supply of gas. Self-limited growth needn't be saturated, since the cycle may clear the residues that stop a reactant by itself. A window is where growth is self-limited, the metal's share of the deposit is within 9 at.% of the film's, the precursor doesn't go on depositing with its residues, and no foreign solid is named. One is named only if it's favoured at the end of every dose (in unlimited growth, of the precursor's), among the elements and the incomplete set of compounds, nearly all binary, that were calculated. The face also has to hold over one atom a nm² of each of its foreign elements, even if only in whole ligands, so a solid may be favoured within a window too. Of several, the one that gains most for each of its atoms is named, though another may be more stable. Wherever growth passed those tests as self-limited, up to five cycles were also run with the precursor's dose 100 times as long, and likewise with that of any co-reactant with Al or Zn. The precursor's part of a deposit is its metal, and that co-reactant's is all the rest. Unless that part was then under 4.5 atoms a nm², or under 7.5 times the usual growth, whole runs followed with the dose 10 and 100 times as long, and one that swings gives its mean. A rise from one length to the next is steep if each usual dose's length adds over 0.15 atoms a nm², and over a quarter of the usual growth. Growth doesn't count as self-limited where that part passes 45 atoms a nm² (80 for the precursor on a metal, with a co-reactant of Si or B, or with one of Al or Zn where the precursor alone deposits under 0.15) with or after a steep rise, even if it then levels off. Where the hundredfold dose gave under 45, but over 13.5 and over 22.5 times the usual growth, a dose 1,000 times as long was run too, which counts only if its own rise is steep. All those runs start from the clean face, which a longer dose can poison sooner, so a rise can be missed. The amounts are given up to 400 °C, and not for the further runs. All four functionals put every checked deposition from a halide, a carbonyl or RuO4 too far uphill, by about half of its enthalpy's mean size, so a lack of growth, or etching, may be false even where they agree.", "doubt": "As the precursor lands, a ligand already lets go of much of its hold on the metal, so its binding includes that, and its first barriers aren't those of the whole molecule. Whether a search finds such a form is partly chance, and can make similar precursors' binding differ by over 2 eV. The precursor's carbon has no sink in the model's main runs, so any that stays shuts the face, and limits the growth by assumption. A lack of deposition by the precursor alone, or a window's upper end, is therefore no sign that it's stable. In the other limit, if its carbon can also become graphite with no barrier, which may be too easy, the precursor alone first goes on depositing at 350 °C in rev-vdW-DF2. Only bare C atoms and chains become graphite, so any other fragments can jam the face, and delay that by over 100 K. In rev-vdW-DF2 at 50 to 400 °C a dose converts or removes nearly all of the main solid in the one layer within reach, so with a deeper reach it might go on. Near or below the simulated amounts of Cu*, DFT's layers rebuild the face or react, so their saturation is unsure, and a real face may go on reacting.", "rev-vdW-DF2": {"outcomes": {"50 °C": "unlimited growth, off the film's composition; a dose converts or removes nearly all of the main solid within reach, so the amounts may depend on that assumed depth; the co-reactant by itself, from the clean face, goes on depositing its own metal", "75 to 650 °C": "unlimited growth, off the film's composition, with solid C favoured; a dose converts or removes nearly all of the main solid within reach, so the amounts may depend on that assumed depth; the co-reactant by itself, from the clean face, goes on depositing its own metal"}, "°C": [100, 150, 200, 250, 300, 350, 400], "Cu in a cycle": [33, 33, 34, 40, 40, 41, 40], "Al in a cycle": [9600, 130000, 910000, 3600000, 8500000, 11000000, 11000000], "Cu from the precursor alone, with no sink for its carbon": [0, 0.025, 0, 0, 0, 0, 0], "Cu from the precursor alone, if its residues can form solids, and its carbon graphite, with no barrier": [0, 0.025, 0, 0, 0, 0.17, 8.0], "atoms from AlH3(N(CH3)3) alone, in one dose after a long exposure of the clean face": [9600, 130000, 910000, 3600000, 8500000, 11000000, 11000000], "C left in broken ligands by its first dose": [0, 0.53, 9.9, 20, 21, 21, 21]}, "r²SCAN+rVV10": {"outcomes": {"50 °C": "the cycles deposit an excess of the co-reactant's metal, off the film's composition; a dose converts or removes nearly all of the main solid within reach, so the amounts may depend on that assumed depth; the co-reactant by itself, from the clean face, goes on depositing its own metal", "75 °C": "the cycles deposit an excess of the co-reactant's metal, off the film's composition, with solid Al4C3 favoured; a dose converts or removes nearly all of the main solid within reach, so the amounts may depend on that assumed depth; the co-reactant by itself, from the clean face, goes on depositing its own metal", "100 to 175 °C": "the cycles deposit an excess of the co-reactant's metal, off the film's composition, with solid C favoured; a dose converts or removes nearly all of the main solid within reach, so the amounts may depend on that assumed depth; the co-reactant by itself, from the clean face, goes on depositing its own metal", "200 °C": "the cycles deposit an excess of the co-reactant's metal, off the film's composition, with solid Al4C3 favoured; a dose converts or removes nearly all of the main solid within reach, so the amounts may depend on that assumed depth; the co-reactant by itself, from the clean face, goes on depositing its own metal", "225 to 600 °C": "unlimited growth, off the film's composition, with solid C favoured; a dose converts or removes nearly all of the main solid within reach, so the amounts may depend on that assumed depth; the co-reactant by itself, from the clean face, goes on depositing its own metal", "625 to 650 °C": "the cycles deposit an excess of the co-reactant's metal, off the film's composition; a dose converts or removes nearly all of the main solid within reach, so the amounts may depend on that assumed depth; the co-reactant by itself, from the clean face, goes on depositing its own metal"}, "°C": [100, 150, 200, 250, 300, 350, 400], "Cu in a cycle": [28, 28, 29, 40, 40, 37, 37], "Al in a cycle": [5200, 110000, 1200000, 8000000, 12000000, 11000000, 11000000], "Cu from the precursor alone, with no sink for its carbon": [0, 0.025, 0, 0, 0, 0, 0], "Cu from the precursor alone, if its residues can form solids, and its carbon graphite, with no barrier": [0, 0.025, 0, 0, 0, 0, 0.54], "atoms from AlH3(N(CH3)3) alone, in one dose after a long exposure of the clean face": [5300, 110000, 1200000, 8000000, 12000000, 11000000, 11000000], "C left in broken ligands by its first dose": [0, 0.21, 6.7, 21, 21, 21, 21]}, "optB88-vdW": {"outcomes": {"50 °C": "growth, off the film's composition; a dose converts or removes nearly all of the main solid within reach, so the amounts may depend on that assumed depth; the deposit rises steeply with a longer dose of AlH3(N(CH3)3), to several layers", "75 °C": "unlimited growth; a dose converts or removes nearly all of the main solid within reach, so the amounts may depend on that assumed depth; the co-reactant by itself, from the clean face, goes on depositing its own metal", "100 to 650 °C": "unlimited growth, off the film's composition, with solid C favoured; a dose converts or removes nearly all of the main solid within reach, so the amounts may depend on that assumed depth; the co-reactant by itself, from the clean face, goes on depositing its own metal"}, "°C": [100, 150, 200, 250, 300, 350, 400], "Cu in a cycle": [39, 34, 33, 39, 41, 41, 41], "Al in a cycle": [340, 6500, 67000, 340000, 1200000, 2900000, 5800000], "Cu from the precursor alone, with no sink for its carbon": [0, 0.029, 0, 0, 0, 0, 0], "Cu from the precursor alone, if its residues can form solids, and its carbon graphite, with no barrier": [0, 0.029, 0, 0, 0.019, 0.89, 16], "atoms from AlH3(N(CH3)3) alone, in one dose after a long exposure of the clean face": [310, 6500, 67000, 340000, 1200000, 2900000, 5800000], "atoms a nm² in a cycle with longer doses of AlH3(N(CH3)3)": {"50 °C": {"times as long": [1, 10, 100], "Cu": [28, 32, 35], "Al": [30, 97, 640]}}, "C left in broken ligands by its first dose": [0, 0.12, 4.8, 18, 21, 21, 21]}, "RPBE": {"outcomes": {"50 °C": "growth, off the film's composition; a dose converts or removes nearly all of the main solid within reach, so the amounts may depend on that assumed depth; the co-reactant by itself, from the clean face, goes on depositing its own metal", "75 °C": "growth; a dose converts or removes nearly all of the main solid within reach, so the amounts may depend on that assumed depth; the co-reactant by itself, from the clean face, goes on depositing its own metal", "100 to 650 °C": "the cycles deposit an excess of the co-reactant's metal, off the film's composition; a dose converts or removes nearly all of the main solid within reach, so the amounts may depend on that assumed depth; the co-reactant by itself, from the clean face, goes on depositing its own metal"}, "°C": [100, 150, 200, 250, 300, 350, 400], "Cu in a cycle": [24, 24, 25, 20, 15, 12, 10], "Al in a cycle": [86, 750, 2000, 2000, 1800, 1700, 1600], "Cu from the precursor alone, with no sink for its carbon": [0.0072, 0.022, 0, 0.0054, 0.017, 0.03, 0], "Cu from the precursor alone, if its residues can form solids, and its carbon graphite, with no barrier": [0.0072, 0.022, 0, 0.0054, 0.018, 0.072, 0.45], "atoms from AlH3(N(CH3)3) alone, in one dose after a long exposure of the clean face": [75, 740, 2000, 2000, 1800, 1700, 1600], "C left in broken ligands by its first dose": [0.014, 0.86, 3.9, 3.6, 3.1, 2.7]}, "rev-vdW-DF2, if every adsorbate crowds every other": {"50 °C": "the cycles deposit an excess of the co-reactant's metal, off the film's composition; the co-reactant by itself, from the clean face, goes on depositing its own metal", "75 to 125 °C": "the cycles deposit an excess of the co-reactant's metal, off the film's composition; a dose converts or removes nearly all of the main solid within reach, so the amounts may depend on that assumed depth; the co-reactant by itself, from the clean face, goes on depositing its own metal", "150 °C": "unlimited growth, off the film's composition; a dose converts or removes nearly all of the main solid within reach, so the amounts may depend on that assumed depth; the co-reactant by itself, from the clean face, goes on depositing its own metal", "175 to 650 °C": "unlimited growth, off the film's composition, with solid C favoured; a dose converts or removes nearly all of the main solid within reach, so the amounts may depend on that assumed depth; the co-reactant by itself, from the clean face, goes on depositing its own metal"}}, "one_simulated_cycle": {"about": "Cycle 19 of rev-vdW-DF2's simulation at 50 °C, on each nm². Only the largest amounts are given.", "doses": [{"dose": "Cu(P(CH3)3)Cp", "gases_given_off_less_taken_up": {"Cu(P(CH3)3)Cp(g)": -33, "P(CH3)3(g)": 33, "AlCp(g)": 14, "AlH2Cp(g)": 7.1, "CpH(g)": 4.3, "H2(g)": 0.1}, "left_after_its_purge": {"Cu*": 6.5, "Al(Cp)*": 3.3, "Cu(Cp)*": 2.9, "(Cp)*": 1.3}, "change_in_solids": {"Al(s)": -11, "Cu3Al(s)": 7.0, "Cu(s)": 3.3, "CuAl2(s)": -1.3, "Cu9Al4(s)": 0.021}}, {"dose": "AlH3(N(CH3)3)", "gases_given_off_less_taken_up": {"H2(g)": 550, "N(CH3)3(g)": 380, "AlH3(N(CH3)3)(g)": -380, "CpH(g)": 4.8, "cyclo[CH2CH2CH2CHCH](g)": 1.3, "AlCp(g)": 1.2, "AlH3(g)": 0.87}, "left_after_its_purge": {"Al*": 13, "H*": 5.3, "AlH3*": 4.0, "AlH2*": 0.68, "AlH*": 0.1}, "change_in_solids": {"Al(s)": 300, "CuAl2(s)": 34, "Cu3Al(s)": -7.0, "Cu(s)": -3.3, "Cu2Al3(s)": 0.024}}]}, "simulated_window_up_to_400_°C": {"rev-vdW-DF2": "none", "r²SCAN+rVV10": "none", "optB88-vdW": "none", "RPBE": "none", "agreement": "No functional has one.", "rev-vdW-DF2, if every adsorbate crowds every other": "none"}}